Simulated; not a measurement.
{"formula": "HfCo6Ga6", "space_group": "Immm", "property": "magnetic moments under pressure", "method": {"name": "r²SCAN, from cells of slightly less and more volume with the shape and atoms relaxed, at 0 K", "program": "dft", "known_error": "In our tests of r²SCAN on three strongly magnetic metals, the net moment's fall with pressure was within 12% of the measured one in two of them, but three times too small in YFe₂, and in 29 crystals whose d ln m/d ln V was 1 or more, another meta-GGA found no magnetic order in half, and typically differed by a factor of two in the rest."}, "notes": ["The values leave out spin–orbit coupling.", "The remaining notes are on the crystal's structure and ground state.", "r²SCAN puts the magnetic metals Cr, Fe and Co too low in energy beside many of their compounds, so one that has been made can seem unstable, most of all where that element is among its competing phases.", "r²SCAN can give a metal moments that are too large, or that the real one lacks, and can choose the wrong order."], "structure": {"cell": {"a": 4.929, "b": 8.295, "c": 8.437}, "sites": [["Hf", "2a", 0, 0, 0], ["Co", "4h", 0, 0.2617, 0.5], ["Co", "8k", 0.25, 0.25, 0.25], ["Ga", "4g", 0, 0.3405, 0], ["Ga", "4i", 0, 0, 0.344], ["Ga", "4j", 0.5, 0, 0.183]], "relaxed_in": "r²SCAN", "starting_structure": "a calculated one from the Alexandria database"}, "values": {"log_moment_slope_with_log_volume": 0.83, "hydrostatic_bulk_modulus_GPa": 153}, "ground_state": {"method": "r²SCAN", "program": "dft", "energy_above_hull_meV_per_atom": 16, "magnetic_order": "antiferromagnetic"}, "notes_on_the_results": {"notes": ["With 2% less and more volume (steps of 0.02 in ln V), and the shape and atoms relaxed, in the same magnetic order, the pressure changes by +3.21 and −2.93 GPa, which is a bulk modulus of 153 GPa. Each 1% of volume changes a by 0.36%, b by 0.32% and c by 0.32%.", "The integral of the spin density's size, which is 0.84 μB per atom, changes by −1.69% when squeezed and by +1.62% when stretched, so d ln m/d ln V is 0.83."]}, "run_times": {"this_property": ["r²SCAN relaxation in a fixed cell, 6 runs (26 atoms, 250 k-points, spin-polarised): from 2.5 min (1 step) to 6.2 min (3 steps) on 16 vCPUs (Intel Xeon), summing to 23 min."]}}